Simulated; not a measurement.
{"formula": "Mo2O3", "space_group": "R-3c", "property": "magnetic ground state among collinear orders", "method": {"name": "r²SCAN+U (U = 2.7 eV on Mo)", "program": "dft", "known_error": "On oxides and halides with a U in our tests, it told rightly whether a magnet has a net moment or is an antiferromagnet in 158 of 184, missed measured ordered moments by 0.3 μB on average, and gave an order to 10 of 11 that really have none. Its competing phases and elements may have used one too. Put on one zero, their energies agreed within 0.13 meV per atom in nine of ten, but about one magnetic run in fifty ended in another state."}, "notes": ["The moments are spins alone, and a site's is that within a sphere whose radius is about 0.4 of its atom's shortest bond. That holds only a third to three quarters of a 4d or 5d ion's spin.", "The gap in r²SCAN+U may be too narrow, but a U on Mo or W can also open a gap in a crystal that is really a metal."], "caution": "Some of these results are doubtful; see the notes after them.", "structure": {"cell": {"a": 5.293, "c": 14.885}, "sites": [["Mo", "12c", 0, 0, 0.1546], ["O", "18e", 0.3099, 0, 0.25]], "relaxed_in": "r²SCAN+U (U = 2.7 eV on Mo)", "starting_structure": "a calculated one from the Open Quantum Materials Database"}, "values": {"magnetic_order": "antiferromagnetic", "kind_of_order_is_decided_in_this_method": true, "net_moment_μB_per_formula_unit": 0.0, "site_moments_μB": {"Mo": [1.7, -1.7]}, "list_of_orders": [{"order": "the ground state's order (spins opposed in all of the Mo–Mo pairs at 2.84 Å, all at 3.08 Å and none at 3.94 Å)", "energy_meV_per_magnetic_atom": -319}, {"order": "spins opposed in all of the Mo–Mo pairs at 2.84 Å, half at 3.08 Å and half at 3.94 Å", "energy_meV_per_magnetic_atom": -219}, {"order": "spins opposed in none of the Mo–Mo pairs at 2.84 Å, all at 3.08 Å and all at 3.94 Å", "energy_meV_per_magnetic_atom": -210}, {"order": "spins opposed in all of the Mo–Mo pairs at 2.84 Å, none at 3.08 Å and all at 3.94 Å", "energy_meV_per_magnetic_atom": -124}, {"order": "parallel spins", "energy_meV_per_magnetic_atom": 0}]}, "ground_state": {"method": "r²SCAN+U", "program": "dft", "energy_above_hull_meV_per_atom": 0}, "notes_on_the_results": {"notes": ["By their coarse meshes of k-points, the list's energies can be several meV off.", "The crystal's relaxation moved far from the starting structure.", "The lowest calculated mixture of competing phases rests on the fitted energy of Mo, with which that metal's compounds are usually off by 0.1 eV for each of its atoms, and seldom by over 0.3. Alloys and other metal-rich compounds of Mo are left out in r²SCAN+U, and one of them might lower the mixture.", "Spins are opposed in all of the Mo–Mo pairs at 2.84 Å and in all at 3.08 Å. The spins form alternating (012) layers, 1.5 to 2.4 Å apart.", "This is the lowest state found from 21 collinear starts. The list's distances and energies, per Mo, are from rougher runs with fewer k-points, on one structure close to the final one. With the two compared states relaxed and with the full k-points, this state lies 203 meV per Mo below parallel spins. The list leaves out further states, from −79 up.", "A U works against bonds between atoms of Mo or W, and favours moments in their place: in our tests with r²SCAN, it removed the pairs of MoO₂'s measured structure, and took the real La₂Mo₂O₇ from 9 to 67 meV per atom above the hull. Here such atoms have moments and lie near enough to bond, so those moments, the structure and any gap may be false, and the crystal may seem more stable than it is."]}}